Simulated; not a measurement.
{"formula": "BaSi2B2O8", "space_group": "Pnma", "property": "phonon spectrum", "method": {"name": "harmonic phonons by finite displacements in r²SCAN", "program": "The DFT code for the forces and phonopy 4.13 for the interpolation, with our own scripts for the force constants and sums", "known_error": "In our tests of r²SCAN on insulators without moments, the highest optical frequency at Γ, without any longitudinal shift, was typically 1.3% from the measured one (91 crystals) and the entropy at 298 K 1.2% (62), with nine in ten within about 6 and 4%, but one soft polar mode was 30% too low."}, "notes": ["The force constants are from frozen waves at 8 distinct wavevectors, on a superlattice that is at least 16 Å across.", "The LO–TO splitting is from Born charges and ε∞ found by perturbation theory with r²SCAN.", "The optical frequencies at Γ are without the shift of the longitudinal modes.", "The sums over the modes are given whether or not the crystal survives to each temperature, and leave out anharmonicity and thermal expansion.", "An instability between the calculated wavevectors could be missed, as could a weak one to a uniform strain.", "The Debye temperature is that of a Debye spectrum with the same mean frequency, and can lie far from the usual one, which rests on the sound waves.", "The dispersion's lines are in the reciprocal axes of the conventional cell, and run from Γ up to the wave that doubles the primitive cell. A point with * is interpolated, which is least sure for the lowest branches, and can make a real mode imaginary. At ζ = 0 the longitudinal modes have their shift for that direction. Only the lowest and the highest modes are listed, and … stands for the rest.", "Wavevectors q are in the reciprocal axes of the conventional cell.", "The remaining notes are on the crystal's structure and ground state.", "The gap in r²SCAN is typically 20 to 30% too narrow, by our tests."], "values": {"has_imaginary_modes": false, "highest_frequency_cm-1": 1218, "optical_frequencies_at_gamma_cm-1": [75, 82, 87, 90, 91, 94, 94, 97, 100, 109, 121, 122, 123, 135, 136, 137, 145, 154, 161, 169, 169, 181, 186, 195, 197, 198, 200, 204, 208, 214, 240, 243, 244, 250, 253, 271, 278, 282, 283, 297, 305, 306, 306, 307, 312, 314, 329, 334, 337, 337, 356, 365, 367, 387, 392, 400, 406, 414, 415, 418, 418, 422, 424, 428, 439, 446, 449, 452, 461, 463, 464, 469, 508, 516, 527, 527, 528, 533, 542, 547, 556, 569, 572, 579, 582, 584, 586, 589, 594, 607, 608, 621, 629, 666, 672, 706, 713, 715, 720, 735, 762, 769, 818, 844, 862, 862, 865, 876, 882, 891, 901, 904, 918, 919, 921, 922, 928, 933, 939, 944, 944, 949, 954, 954, 957, 960, 964, 975, 980, 986, 1002, 1004, 1008, 1013, 1014, 1015, 1016, 1016, 1063, 1084, 1090, 1094, 1102, 1122, 1124, 1124, 1126, 1127, 1132, 1141, 1149, 1152, 1164], "highest_longitudinal_frequency_at_gamma_cm-1": 1218, "frequencies_at_zone_boundary_cm-1": {"q = (0, 0, 1/2)": [61, 61, 73, 73, 82, 82, 92, 92, 98, 98, 103, 103, 119, 119, 121, 121, 140, 140, 146, 146, 158, 158, 159, 159, 180, 180, 197, 197, 205, 205, 214, 214, 232, 232, 244, 244, 254, 254, 260, 260, 270, 270, 284, 284, 306, 306, 308, 308, 334, 334, 346, 346, 355, 355, 368, 368, 379, 379, 393, 393, 413, 413, 415, 415, 431, 431, 450, 450, 450, 450, 459, 459, 468, 468, 490, 490, 518, 518, 526, 526, 536, 536, 543, 543, 572, 572, 572, 572, 590, 590, 600, 600, 607, 607, 628, 628, 667, 667, 713, 713, 715, 715, 752, 752, 805, 805, 850, 850, 867, 867, 880, 880, 897, 897, 916, 916, 918, 918, 928, 928, 937, 937, 943, 943, 955, 955, 955, 955, 970, 970, 979, 979, 993, 993, 1005, 1005, 1016, 1016, 1020, 1020, 1072, 1072, 1087, 1087, 1099, 1099, 1123, 1123, 1127, 1127, 1142, 1142, 1144, 1144, 1176, 1176], "q = (0, 1/2, 0)": [63, 63, 73, 73, 88, 88, 92, 92, 95, 95, 104, 104, 107, 107, 116, 116, 142, 142, 149, 149, 163, 163, 166, 166, 170, 170, 184, 184, 204, 204, 205, 205, 217, 217, 230, 230, 249, 249, 258, 258, 294, 294, 298, 298, 306, 306, 315, 315, 334, 334, 345, 345, 354, 354, 361, 361, 369, 369, 392, 392, 414, 414, 423, 423, 428, 428, 436, 436, 451, 451, 478, 478, 489, 489, 504, 504, 513, 513, 527, 527, 538, 538, 546, 546, 568, 568, 569, 569, 581, 581, 586, 586, 601, 601, 616, 616, 683, 683, 712, 712, 733, 733, 736, 736, 831, 831, 834, 834, 874, 874, 884, 884, 895, 895, 908, 908, 914, 914, 924, 924, 939, 939, 941, 941, 956, 956, 956, 956, 980, 980, 982, 982, 988, 988, 990, 990, 1008, 1008, 1015, 1015, 1089, 1089, 1091, 1091, 1103, 1103, 1122, 1122, 1134, 1134, 1147, 1147, 1149, 1149, 1156, 1156], "q = (1/2, 0, 0)": [63, 63, 73, 73, 82, 82, 90, 90, 94, 94, 97, 97, 118, 118, 122, 122, 135, 135, 143, 143, 145, 145, 171, 171, 176, 176, 193, 193, 197, 197, 226, 226, 231, 231, 236, 236, 249, 249, 266, 266, 268, 268, 284, 284, 308, 308, 329, 329, 334, 334, 341, 341, 350, 350, 376, 376, 395, 395, 406, 406, 413, 413, 415, 415, 420, 420, 424, 424, 449, 449, 454, 454, 464, 464, 490, 490, 518, 518, 523, 523, 535, 535, 554, 554, 571, 571, 576, 576, 590, 590, 591, 591, 609, 609, 646, 646, 679, 679, 698, 698, 705, 705, 753, 753, 795, 795, 863, 863, 870, 870, 870, 870, 900, 900, 912, 912, 922, 922, 929, 929, 936, 936, 943, 943, 945, 945, 955, 955, 978, 978, 986, 986, 1004, 1004, 1005, 1005, 1012, 1012, 1015, 1015, 1066, 1066, 1077, 1077, 1106, 1106, 1110, 1110, 1122, 1122, 1141, 1141, 1142, 1142, 1199, 1199], "q = (0, 1/2, 1/2)": [73, 73, 81, 81, 87, 87, 93, 93, 96, 96, 105, 105, 111, 111, 120, 120, 141, 141, 152, 152, 154, 154, 177, 177, 177, 177, 186, 186, 200, 200, 212, 212, 226, 226, 235, 235, 242, 242, 262, 262, 263, 263, 277, 277, 303, 303, 322, 322, 328, 328, 354, 354, 361, 361, 363, 363, 385, 385, 393, 393, 410, 410, 422, 422, 431, 431, 436, 436, 461, 461, 467, 467, 486, 486, 512, 512, 516, 516, 524, 524, 531, 531, 534, 534, 566, 566, 571, 571, 581, 581, 590, 590, 604, 604, 606, 606, 686, 686, 716, 716, 735, 735, 736, 736, 839, 839, 846, 846, 867, 867, 880, 880, 892, 892, 901, 901, 930, 930, 930, 930, 931, 931, 945, 945, 945, 945, 950, 950, 980, 980, 980, 980, 989, 989, 995, 995, 1010, 1010, 1012, 1012, 1087, 1087, 1101, 1101, 1102, 1102, 1115, 1115, 1125, 1125, 1134, 1134, 1147, 1147, 1181, 1181], "q = (1/2, 1/2, 0)": [73, 73, 73, 73, 88, 88, 88, 88, 97, 97, 97, 97, 116, 116, 116, 116, 149, 149, 149, 149, 164, 164, 164, 164, 184, 184, 184, 184, 199, 199, 199, 199, 218, 218, 218, 218, 243, 243, 243, 243, 296, 296, 296, 296, 320, 320, 320, 320, 333, 333, 333, 333, 366, 366, 366, 366, 387, 387, 387, 387, 411, 411, 411, 411, 437, 437, 437, 437, 466, 466, 466, 466, 489, 489, 489, 489, 515, 515, 515, 515, 537, 537, 537, 537, 574, 574, 574, 574, 585, 585, 585, 585, 611, 611, 611, 611, 698, 698, 698, 698, 733, 733, 733, 733, 832, 832, 832, 832, 882, 882, 882, 882, 906, 906, 906, 906, 924, 924, 924, 924, 938, 938, 938, 938, 945, 945, 945, 945, 980, 980, 980, 980, 992, 992, 992, 992, 1010, 1010, 1010, 1010, 1093, 1093, 1093, 1093, 1102, 1102, 1102, 1102, 1129, 1129, 1129, 1129, 1171, 1171, 1171, 1171], "q = (1/2, 0, 1/2)": [77, 77, 82, 82, 90, 90, 91, 91, 96, 96, 98, 98, 114, 114, 136, 136, 136, 136, 138, 138, 165, 165, 174, 174, 174, 174, 189, 189, 195, 195, 214, 214, 218, 218, 231, 231, 242, 242, 277, 277, 283, 283, 284, 284, 308, 308, 316, 316, 344, 344, 347, 347, 348, 348, 360, 360, 388, 388, 397, 397, 411, 411, 414, 414, 433, 433, 441, 441, 449, 449, 450, 450, 465, 465, 478, 478, 526, 526, 531, 531, 535, 535, 537, 537, 573, 573, 580, 580, 583, 583, 597, 597, 609, 609, 641, 641, 678, 678, 699, 699, 711, 711, 749, 749, 824, 824, 828, 828, 879, 879, 883, 883, 891, 891, 912, 912, 929, 929, 930, 930, 935, 935, 938, 938, 955, 955, 965, 965, 971, 971, 978, 978, 994, 994, 1003, 1003, 1006, 1006, 1015, 1015, 1070, 1070, 1088, 1088, 1097, 1097, 1110, 1110, 1120, 1120, 1141, 1141, 1147, 1147, 1200, 1200], "q = (1/2, 1/2, 1/2)": [78, 78, 78, 78, 88, 88, 88, 88, 98, 98, 98, 98, 135, 135, 135, 135, 146, 146, 146, 146, 155, 155, 155, 155, 180, 180, 180, 180, 210, 210, 210, 210, 225, 225, 225, 225, 240, 240, 240, 240, 288, 288, 288, 288, 306, 306, 306, 306, 338, 338, 338, 338, 372, 372, 372, 372, 396, 396, 396, 396, 403, 403, 403, 403, 440, 440, 440, 440, 463, 463, 463, 463, 487, 487, 487, 487, 517, 517, 517, 517, 534, 534, 534, 534, 574, 574, 574, 574, 586, 586, 586, 586, 607, 607, 607, 607, 704, 704, 704, 704, 731, 731, 731, 731, 840, 840, 840, 840, 874, 874, 874, 874, 906, 906, 906, 906, 928, 928, 928, 928, 935, 935, 935, 935, 950, 950, 950, 950, 978, 978, 978, 978, 989, 989, 989, 989, 1011, 1011, 1011, 1011, 1096, 1096, 1096, 1096, 1104, 1104, 1104, 1104, 1117, 1117, 1117, 1117, 1179, 1179, 1179, 1179]}, "dispersion_cm-1": {"(ζ, 0, 0)": {"ζ = 0": [0, 0, 0, 75, 82, 87, 91, 93, 94, 94, 97, 100, 109, 121, 123, 135, 136, "…", 1135, 1141, 1149, 1164, 1218], "ζ = 1/4*": [38, 41, 46, 78, 83, 87, 89, 90, 92, 93, 95, 98, 115, 122, 126, "…", 1139, 1142, 1143, 1180, 1213], "ζ = 1/2": [63, 63, 73, 73, 82, 82, 90, 90, 94, 94, 97, 97, 118, 118, 122, 122, 135, 135, 143, 143, 145, 145, 171, 171, 176, 176, 193, 193, 197, 197, "…", 1110, 1110, 1122, 1122, 1141, 1141, 1142, 1142, 1199, 1199]}, "(0, ζ, 0)": {"ζ = 0": [0, 0, 0, 75, 82, 87, 90, 91, 94, 94, 97, 105, 109, 121, 122, 123, 136, "…", 1141, 1149, 1152, 1164, 1166], "ζ = 1/4*": [38, 43, 73, 75, 81, 87, 91, 91, 92, 93, 99, 101, 108, 118, 119, "…", 1144, 1147, 1150, 1159, 1164], "ζ = 1/2": [63, 63, 73, 73, 88, 88, 92, 92, 95, 95, 104, 104, 107, 107, 116, 116, 142, 142, 149, 149, 163, 163, 166, 166, 170, 170, 184, 184, 204, 204, "…", 1122, 1122, 1134, 1134, 1147, 1147, 1149, 1149, 1156, 1156]}, "(0, 0, ζ)": {"ζ = 0": [0, 0, 0, 75, 82, 88, 90, 91, 94, 94, 97, 100, 109, 121, 122, 135, 136, "…", 1138, 1141, 1152, 1164, 1184], "ζ = 1/4*": [34, 39, 62, 74, 81, 85, 92, 92, 94, 95, 96, 108, 108, 118, 123, "…", 1140, 1142, 1150, 1168, 1182], "ζ = 1/2": [61, 61, 73, 73, 82, 82, 93, 93, 98, 98, 103, 103, 119, 119, 121, 121, 140, 140, 146, 146, 158, 158, 159, 159, 180, 180, 197, 197, 205, 205, "…", 1123, 1123, 1127, 1127, 1142, 1142, 1144, 1144, 1176, 1176]}}, "density_of_states": {"bin_width_cm-1": 100, "percent_of_modes": [7, 12, 9, 10, 10, 11, 4, 4, 6, 14, 6, 7, 0]}, "mean_frequency_cm-1": 569, "mean_frequency_by_element_cm-1": {"Ba": 101, "Si": 609, "B": 829, "O": 553}, "debye_temperature_of_the_mean_frequency_K": 1092, "widest_gap_cm-1": 32, "branch_groups": [{"branches": 84, "range_cm-1": [0, 556], "kinetic_energy_percent": {"O": 67, "Ba": 14, "Si": 14}}, {"branches": 12, "range_cm-1": [566, 648], "kinetic_energy_percent": {"O": 81, "Si": 15}}, {"branches": 8, "range_cm-1": [666, 762], "kinetic_energy_percent": {"O": 52, "Si": 28, "B": 20}}, {"branches": 36, "range_cm-1": [769, 1024], "kinetic_energy_percent": {"O": 42, "B": 41, "Si": 17}}, {"branches": 16, "range_cm-1": [1056, 1218], "kinetic_energy_percent": {"O": 67, "B": 20, "Si": 12}}], "zero_point_energy_meV_per_atom": 105.8, "vibrational_free_energy_meV_per_atom": {"50 K": 106, "100 K": 105, "200 K": 99, "298 K": 87, "600 K": 25, "1000 K": -107}, "vibrational_entropy_J_per_K_mol_atoms": {"50 K": 0.9, "100 K": 3.3, "200 K": 8.5, "298 K": 13.4, "600 K": 25.8, "1000 K": 37.1}, "isochoric_heat_capacity_J_per_K_mol_atoms": {"50 K": 2.0, "100 K": 5.1, "200 K": 10.4, "298 K": 14.4, "600 K": 20.7, "1000 K": 23.2}, "isochoric_specific_heat_at_298_K_J_per_g_K": 0.544, "mean_on_site_force_constant_N_per_m": {"Ba": 102, "Si": 776, "B": 480, "O": 387}, "rms_displacement_along_one_axis_at_298_K_Å": {"Ba": 0.083, "Si": 0.06, "B": 0.069, "O": 0.083}, "rms_displacement_along_one_axis_at_0_K_Å": {"Ba": 0.037, "Si": 0.039, "B": 0.05, "O": 0.055}, "rms_displacement_by_axis_at_298_K_Å": {"Ba": {"a": 0.091, "b": 0.076, "c": 0.081}, "Si": {"a": 0.065, "b": 0.059, "c": 0.058}, "B": {"a": 0.071, "b": 0.068, "c": 0.068}, "O": {"a": 0.084, "b": 0.081, "c": 0.084}}}, "structure": {"cell": {"a": 8.162, "b": 8.205, "c": 9.065}, "sites": [["Ba", "4c", 0.1118, 0.25, 0.0825], ["Si", "8d", 0.0739, 0.0668, 0.6891], ["B", "8d", 0.2278, 0.0868, 0.4106], ["O", "4c", 0.2887, 0.25, 0.3782], ["O", "4c", 0.4973, 0.25, 0.8113], ["O", "8d", 0.0692, 0.0649, 0.3387], ["O", "8d", 0.1475, 0.0305, 0.8524], ["O", "8d", 0.2199, 0.0487, 0.5692]], "relaxed_in": "r²SCAN", "starting_structure": "a measured one from the Crystallography Open Database"}, "ground_state": {"method": "r²SCAN", "program": "dft", "energy_above_hull_meV_per_atom": 0, "magnetic_order": "none"}, "notes_on_the_results": {"notes": ["The zone's boundary is listed only where a wave doubles the cell. The softest mode there has 65% of its kinetic energy on Ba and 23% on O, and moves the atoms mostly along a. Ba moves furthest."]}, "run_times": {"this_property": ["r²SCAN single point (52 atoms, 16 k-points): 51 s on 4 vCPUs (AMD EPYC).", "r²SCAN single point, 187 runs: from 13 s (52 atoms, 16 k-points) to 37 s (104 atoms, 8 k-points) on 16 vCPUs (AMD EPYC), summing to 74 min.", "r²SCAN DFPT permittivity and Born charges with their ground state (52 atoms, 3×3×3 k-mesh, further k-points of its own for the field's response): 36 s on 16 vCPUs (AMD EPYC).", "phonopy, phonon spectrum and thermal properties from given force constants (52 atoms): 28 s on 4 vCPUs (Intel Xeon).", "phonopy, phonon density of states from given force constants (52 atoms): 3 s on 4 vCPUs (Intel Xeon).", "phonopy, phonon dispersion from given force constants (52 atoms): 4 s on 4 vCPUs (Intel Xeon).", "Together these used 20 vCPU-hours."]}}